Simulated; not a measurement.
{"formula": "V2Co3Zn", "space_group": "P4/mmm", "property": "relaxed structure and formation energy", "method": {"name": "r²SCAN", "program": "dft", "known_error": "On magnetic metals in our tests, it missed measured formation enthalpies by 0.08 eV per atom and volumes by 2% on average. Its competing phases and elements may have used any of our builds. Put on one zero, their energies agreed within 0.13 meV per atom in nine of ten, but about one magnetic run in fifty ended in another state."}, "notes": ["The hull is built from a list of measured and predicted phases of these elements, in the same method. Most of those were relaxed by a learned potential and then loosely by DFT, which in a few left the potential's cell as it was.", "In our tests the cohesive energies of 22 transition metals missed by 0.4 eV per atom on average, and a compound carries its elements' errors in proportion.", "The states at the Fermi level are averaged over about 0.1 eV.", "A label such as Co1 counts that element's sites, in the structure's order.", "The formation energy is relative to bcc V, ferromagnetic fcc Co (lower in r²SCAN than its usual form) and hcp Zn.", "Our list of phases has no other structure of this formula, so none was compared.", "r²SCAN puts the magnetic metals Cr, Fe and Co too low in energy beside many of their compounds, so one that has been made can seem unstable, most of all where that element is among its competing phases. In our tests, the formation energies of CoSb, Co₂P, Zr₂Co, HfCo₂, FeGe, FeSi and Cr₃Si lay about 0.1 to 0.2 eV per atom above measured ones, but those of Pt's alloys with Cr or Fe (CrPt₃, FePt, FePt₃ and Fe₃Pt) lay about as far below.", "r²SCAN can give a metal moments that are too large, or that the real one lacks, and can choose the wrong order."], "caution": "Some of these results are doubtful; see the notes after them.", "structure": {"cell": {"a": 2.894, "c": 8.476}, "sites": [["V", "2g", 0, 0, 0.1706], ["Co", "1c", 0.5, 0.5, 0], ["Co", "2h", 0.5, 0.5, 0.3274], ["Zn", "1b", 0, 0, 0.5]], "relaxed_in": "r²SCAN", "before_relaxation": {"source": "a calculated one from the Alexandria database", "space_group": "P4/mmm", "cell": {"a": 2.684, "c": 9.859}, "sites": [["V", "2g", 0, 0, 0.1709], ["Co", "1c", 0.5, 0.5, 0], ["Co", "2h", 0.5, 0.5, 0.3269], ["Zn", "1b", 0, 0, 0.5]]}}, "values": {"formation_energy_eV_per_atom": -0.125, "energy_above_hull_meV_per_atom": 30, "cohesive_energy_eV_per_atom": 4.29, "band_gap_eV": 0.0, "states_at_fermi_level_per_eV_per_atom": 0.46, "unenhanced_sommerfeld_coefficient_mJ_per_K2_per_mol_of_atoms": 1.08, "density_g_per_cm3": 8.05, "volume_Å3_per_atom": 11.83, "magnetic_order": "antiferromagnetic", "kind_of_order_is_decided_in_this_method": true, "net_moment_μB_per_formula_unit": 0.0, "dimensions_of_bonding": 3, "is_polar": false, "nearest_neighbours_Å": {"V–Co": 2.44, "Co–Zn": 2.52}, "neighbours": {"V": "8 Co (4 at 2.44 and 4 at 2.51 Å), 1 Zn at 2.79 Å and 5 V at 2.89 Å", "Co1": "8 V at 2.51 Å and 6 Co (2 at 2.77 and 4 at 2.89 Å)", "Co2": "4 V at 2.44 Å, 4 Zn at 2.52 Å and 6 Co (1 at 2.77, 4 at 2.89 and 1 at 2.93 Å)", "Zn": "8 Co at 2.52 Å, 2 V at 2.79 Å and 4 Zn at 2.89 Å"}, "lowest_mixture_of_other_formulas": [{"formula": "VCo2Zn", "space_group": "Fm-3m", "share_of_atoms": 0.667, "formation_energy_eV_per_atom": -0.155, "structure_is_from": "the Materials Project"}, {"formula": "VCo", "space_group": "Pm-3m", "share_of_atoms": 0.333, "formation_energy_eV_per_atom": -0.155, "structure_is_from": "the Materials Project"}], "energy_above_that_mixture_meV_per_atom": 30}, "notes_on_the_results": {"notes": ["DFT reaches this structure both by itself and after a learned potential has taken the relaxation's first steps. No distortion of lower symmetry was looked for, except any that an order of spins or orbitals brings, so the crystal may be unstable against one.", "The crystal's relaxation moved far from the starting structure.", "Against the structure on which the magnetic orders were first compared, the lowest one's relaxation strains the crystal by up to 1.6% and shifts atoms by up to 0.06 Å."]}, "run_times": {"relaxation_and_ground_state": ["The learned potential PET-OMat, first guess at the structure, which DFT may not use (6 atoms): 11 s on 4 vCPUs (AMD EPYC).", "r²SCAN single point, 29 runs: from 6 s (6 atoms, 432 k-points, light settings) to 69 s (6 atoms, 1,152 k-points, spin-polarised) on 4 vCPUs (Intel Xeon), summing to 14 min.", "r²SCAN single point, 4 runs (12 atoms, 576 k-points, spin-polarised): 8 to 37 s each on 16 vCPUs, summing to 74 s.", "r²SCAN relaxation, 5 runs (6 atoms, spin-polarised): from 16 s (196 k-points, 2 steps) to 62 s (486 k-points, 6 steps) on 4 vCPUs (Intel Xeon), summing to 3.1 min.", "r²SCAN relaxation, 5 runs (spin-polarised): from 9 s (6 atoms, 1,152 k-points, 4 steps) to 37 s (12 atoms, 270 k-points, 7 steps) on 16 vCPUs, summing to 1.7 min.", "r²SCAN single point with band energies (12 atoms, 576 k-points, bands at 175 k-points, spin-polarised): 22 s on 16 vCPUs (Intel Xeon).", "Together these used 2.0 vCPU-hours."]}}